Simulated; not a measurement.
{"series": "Al(N(CH3)2)2(iPr-amd)* → Al(N(CH3)2)2* + iPr-amd* (iPr-amd is N,N'-diisopropylacetamidinate, C8H17N2), on the clean faces of conductors", "what_changes": "the face", "about": "These values are gathered from the members' own records, and the series may have further members that aren't given here. A pair of members is compared in the methods that have both. The methods disagree on it if two put it in opposite orders, each by more than any stated margin, and it's otherwise too close to tell if one is within that margin. Signs are counted likewise. A percentage is null where the mean size is within the margin. Agreement between methods doesn't show that they're right.", "quantities": [{"quantity": "the reaction's energy, in eV", "methods_and_checks": ["Plane-wave PAW DFT. rev-vdW-DF2 made the structures and vibrations, from starts that learned potentials proposed, and r²SCAN+rVV10, optB88-vdW and RPBE are single points on those structures. optB88-vdW is close kin to rev-vdW-DF2, so their agreement shows little, and RPBE has no dispersion, so it binds large fragments too weakly. A star marks what is adsorbed. Each fragment is alone in its cell on a clean face, where a film that grows is crowded and rough. Energies are electronic, with no zero-point energy unless they say so. Against 9 binding energies of H, O and small molecules on Ru, Rh and Ir, derived from measurements, the mean absolute error was 0.33 eV (29% of the mean size) in rev-vdW-DF2, 0.49 (43%) in r²SCAN+rVV10, 0.33 (29%) in optB88-vdW and 0.29 (25%) in RPBE. In rev-vdW-DF2, all of them were too strong. RPBE's error is mostly that of NH₃ and two alkanes, which it binds too weakly or not at all. In rev-vdW-DF2, 7 differences between them of over 0.2 eV (0.61 on average) were 25% off, and 100% had the right sign. So rev-vdW-DF2 missed our pass mark (0.2 eV and 25%, with differences under 50% off and 85% right in sign). Trends between faces are barely tested. No measured case had a halogen, a precursor or a large ligand, or was on Mo or a compound. In all 26 whole reactions that were checked against tabulated enthalpies (of metal halides, carbonyls and RuO₄), all four methods put the way from the gaseous precursor to the film too far uphill, by a mean 1.6 to 1.9 eV a molecule (47% to 57% of the mean size). Their spread doesn't show this error, and how it's shared among the steps is unknown."], "members": [{"member": "CoAl(110)", "rev-vdW-DF2": -0.55, "r²SCAN+rVV10": -0.68, "optB88-vdW": -0.33, "RPBE": 0.08}, {"member": "NiAl(100)", "rev-vdW-DF2": -1.0, "r²SCAN+rVV10": -1.01, "optB88-vdW": -0.91, "RPBE": -1.67}, {"member": "NiAl(110)", "rev-vdW-DF2": -0.08, "r²SCAN+rVV10": -0.13, "optB88-vdW": 0.01, "RPBE": 0.06}, {"member": "Ni₂Al₃(10-11)", "rev-vdW-DF2": -0.82, "r²SCAN+rVV10": -0.81, "optB88-vdW": -0.77, "RPBE": -0.9}, {"member": "η₂-CuAl(001)", "rev-vdW-DF2": -0.78, "r²SCAN+rVV10": -0.75, "optB88-vdW": -0.76, "RPBE": -0.59}, {"member": "θ-CuAl₂(001)", "rev-vdW-DF2": -0.29, "r²SCAN+rVV10": -0.08, "optB88-vdW": -0.34, "RPBE": -0.38}, {"member": "θ-CuAl₂(101)", "rev-vdW-DF2": 0.05, "r²SCAN+rVV10": 0.01, "optB88-vdW": 0.21, "RPBE": 0.27}]}, {"quantity": "the barrier, as the rise from the reactants to the highest of them, the top and the products, in eV"}]}